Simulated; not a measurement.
{"formula": "Hf3Ge2", "space_group": "P4/mbm", "property": "core-level shift in X-ray photoemission", "of": {"line": "Ge 3d", "reference": "germanium, in space group 227"}, "method": {"name": "r²SCAN without spin–orbit coupling, with a core electron lifted to the Fermi level on one atom in a supercell of 40 atoms, and the valence electrons relaxed (ΔSCF). Our own script subtracts the reference crystal's result", "program": "VASP 6.6.1, with our DFT code and pydefect 0.10.1 for a charged supercell's images", "known_error": "In our tests on 43 lines of metals it missed the measured shifts by 0.3 eV on average, and Pd's and Pt's in intermetallics were about 0.6 too high."}, "notes": ["The reference is counted from its valence band's top, so the shift is higher than it would be from its Fermi level, by up to its gap. The reference's hole is corrected for its periodic images, and that is subtracted with it.", "A positive shift is a higher binding energy than the reference's. The initial-state part is from the level's depth in the ground state, and the screening part is positive where the hole is screened less well than in the reference. Satellites, vibrations and surfaces are left out.", "The level's depth is from the crystal's own cell, and the screening part from two runs of the supercell with the same settings, with the hole and without. There the hole's atom is a species of its own, and the others may have softer PAW files.", "The reference was calculated at its measured structure."], "structure": {"cell": {"a": 7.115, "c": 3.703}, "sites": [["Hf", "2a", 0, 0, 0], ["Hf", "4h", 0.1698, 0.6698, 0.5], ["Ge", "4g", 0.3693, 0.8693, 0]], "relaxed_in": "r²SCAN", "starting_structure": "a calculated one from the Materials Project"}, "values": {"binding_energy_from_the_fermi_level_eV": 28.28, "binding_energy_shift_eV": -1.08, "initial_state_part_eV": -0.83, "screening_part_eV": -0.25, "counted_from": "the Fermi level", "reference_counted_from": "the valence band's top"}, "ground_state": {"method": "r²SCAN", "program": "our DFT code", "energy_above_hull_meV_per_atom": 0, "magnetic_order": "none"}, "run_times": {"this_property": ["Our DFT code, r²SCAN DFPT permittivity and Born charges with their ground state (2 atoms, 9×9×9 k-mesh, 12×12×12 non-uniform k-mesh for the field's response in a reduced basis): 34 s on 4 vCPUs (Intel Xeon).", "pydefect, image-charge correction: 2 s on 4 vCPUs (AMD EPYC).", "Its runs, timed or not, include those on its reference."]}}